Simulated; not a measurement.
{"formula": "Rb2K2PuO6", "space_group": "C2/m", "property": "relaxed structure and formation energy", "method": {"name": "r²SCAN", "program": "dft", "known_error": "On compounds of Pa to Cm in our tests, with or without rVV10, it missed over 50 measured formation enthalpies by 0.07 to 0.08 eV per atom and 147 volumes by 2.2% on average."}, "notes": ["A learned potential took the relaxation's first steps, and DFT finished it. No distortion of lower symmetry was looked for, except any that an order of spins or orbitals brings, so the crystal may be unstable against one.", "The values with spin–orbit coupling rest on a further run, with no atom moved. All the others leave it out. With Pa to Cm we haven't tested the coupling's effect on the formation energy against measurement, and it can differ much between functionals and between programs.", "The hull is built from a list of measured and predicted phases of these elements, in the same method. Most of those were relaxed by a learned potential and then loosely by DFT, which in a few left the potential's cell as it was.", "In our tests the cohesive energies of Th to Cm missed by up to 1 eV per atom.", "The density takes Pu's mass number as 244.", "A label such as O1 counts that element's sites, in the structure's order.", "The formation energy is relative to bcc Rb, bcc K, distorted δ-Pu (not its usual form, antiferromagnetic in r²SCAN, unlike the real metal) and O₂ molecules.", "Our list of phases has no other structure of this formula, so none was compared.", "Plutonium has no stable isotope, so this crystal is radioactive.", "Its two gaps alone don't show whether spin–orbit coupling has inverted the bands.", "Where empty 5f levels set the gap, that in r²SCAN can be far narrower than a hybrid functional's, and we haven't tested it against measurement.", "With spin–orbit coupling a gap in r²SCAN is usually too narrow, unless the bands are inverted, so it needn't be nearer the real one than the gap without."], "structure": {"cell": {"a": 6.743, "b": 10.646, "c": 6.637, "beta": 111.15}, "sites": [["Rb", "4g", 0, 0.1876, 0], ["K", "4h", 0, 0.3458, 0.5], ["Pu", "2c", 0, 0, 0.5], ["O", "4i", 0.1709, 0, 0.3135], ["O", "8j", 0.1832, 0.1325, 0.6801]], "relaxed_in": "r²SCAN", "before_relaxation": {"source": "a calculated one from the Alexandria database", "space_group": "C2/m", "cell": {"a": 6.813, "b": 10.827, "c": 6.75, "beta": 110.84}, "sites": [["Rb", "4g", 0, 0.1813, 0], ["K", "4h", 0, 0.3446, 0.5], ["Pu", "2c", 0, 0, 0.5], ["O", "4i", 0.1734, 0, 0.3167], ["O", "8j", 0.1807, 0.1318, 0.68]]}}, "values": {"formation_energy_eV_per_atom": -1.979, "energy_above_hull_meV_per_atom": 103, "cohesive_energy_eV_per_atom": 4.11, "band_gap_eV": 0.81, "gap_is_direct": true, "least_direct_gap_eV": 0.81, "density_g_per_cm3": 4.4, "volume_Å3_per_atom": 20.2, "magnetic_order": "none", "formation_energy_with_spin_orbit_eV_per_atom": -2.05, "band_gap_with_spin_orbit_eV": 0.47, "least_direct_gap_with_spin_orbit_eV": 0.47, "dimensions_of_bonding": 3, "is_polar": false, "nearest_neighbours_Å": {"Pu–O": 1.97, "K–O": 2.65, "Rb–O": 2.81}, "neighbours": {"Rb": "6 O (2 at 2.81, 2 at 2.88 and 2 at 3.08 Å)", "K": "6 O (2 at 2.65, 2 at 2.68 and 2 at 2.81 Å)", "Pu": "6 O at 1.97 Å [PuO₆ octahedron]", "O1": "1 Pu at 1.97 Å, 2 K at 2.68 Å and 2 Rb at 2.81 Å", "O2": "1 Pu at 1.97 Å, 2 K at 2.65 and 2.81 Å and 2 Rb at 2.88 and 3.08 Å"}, "shortest_distances_of_other_pairs_Å": {"K–K": 3.28, "Rb–Rb": 3.62, "K–Pu": 3.68, "Rb–K": 3.72, "Rb–Pu": 3.87}, "lowest_mixture_of_other_formulas": [{"formula": "RbK2PuO5", "space_group": "Immm", "share_of_atoms": 0.545, "formation_energy_eV_per_atom": -2.277, "structure_is_from": "Alexandria"}, {"formula": "Rb5PuO6", "space_group": "C2/m", "share_of_atoms": 0.218, "formation_energy_eV_per_atom": -2.052, "structure_is_from": "Alexandria"}, {"formula": "K5PuO6", "space_group": "C2/m", "share_of_atoms": 0.145, "formation_energy_eV_per_atom": -2.114, "structure_is_from": "Alexandria"}, {"formula": "RbO2", "space_group": "Immm", "share_of_atoms": 0.091, "formation_energy_eV_per_atom": -0.936, "structure_is_by_analogy": true}], "energy_above_that_mixture_meV_per_atom": 103}, "notes_on_the_results": {"notes": ["No moments survive from a start with parallel spins. The first, coarse run had moments, which died in the relaxation.", "The band gap is direct, at a point near k = (0.46, 0, 0.29). The conduction bands are as low at the zone-boundary point k = (0, 1, 0.5), to within 0.01 eV. Here k is in the reciprocal axes of the conventional cell."]}, "run_times": {"relaxation_and_ground_state": ["The learned potential PET-OMat, first guess at the structure, which DFT may not use (11 atoms): 8 s on 4 vCPUs (AMD EPYC).", "r²SCAN single point, 4 runs (11 atoms): from 15 s (63 k-points) to 41 s (45 k-points, spin-polarised) on 4 vCPUs (Intel Xeon), summing to 1.9 min.", "r²SCAN single point (11 atoms, 45 k-points, spin-polarised): 16 s on 16 vCPUs (Intel Xeon).", "r²SCAN relaxation, 2 runs (11 atoms, 180 k-points, spin-polarised, 6 steps): 4.2 to 5.0 min each on 16 vCPUs (Intel Xeon).", "r²SCAN single point with band energies (11 atoms, 96 k-points, bands at 152 k-points): 18 s on 16 vCPUs (Intel Xeon).", "r²SCAN single point with band energies (11 atoms, 96 k-points, bands at 37 k-points): 28 s on 4 vCPUs (Intel Xeon).", "r²SCAN+SOC single point with band energies, 2 runs (11 atoms, 63 k-points): 24 s (bands at 11 k-points) and 3.0 min (with a search for the band edges over many further k-points) on 16 vCPUs (Intel Xeon).", "Together these used 3.7 vCPU-hours."]}}